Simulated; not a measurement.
{"formula": "Rb2PbO2", "space_group": "P-1", "property": "band gap", "method": {"name": "HSE06, without phonons or spin–orbit coupling, but for the values that name the coupling", "program": "dft", "known_error": "In our tests on 150 semiconductors to which it gave 1 to 4 eV, HSE06 missed the measured gap by 0.3 eV on average, and was up to about 1 eV too narrow in ionic ones."}, "notes": ["The change that spin–orbit coupling makes to the gap is from HSE06 made self-consistent with it.", "Coordinates of k are in the reciprocal axes of the conventional cell."], "caution": "The crystal's structure or ground state is in some doubt; see the notes after the results.", "structure": {"cell": {"a": 7.516, "b": 7.693, "c": 10.283, "alpha": 84.52, "beta": 70.19, "gamma": 60.93}, "sites": [["Rb", "2i", 0.0671, 0.4479, 0.1738], ["Rb", "2i", 0.0682, 0.9398, 0.183], ["Rb", "2i", 0.2415, 0.2605, 0.496], ["Rb", "2i", 0.3897, 0.5725, 0.8655], ["Pb", "2i", 0.3043, 0.7103, 0.4707], ["Pb", "2i", 0.4051, 0.057, 0.8688], ["O", "2i", 0.0703, 0.2127, 0.9773], ["O", "2i", 0.1985, 0.594, 0.3519], ["O", "2i", 0.3399, 0.4868, 0.6272], ["O", "2i", 0.4953, 0.8067, 0.0089]], "relaxed_in": "r²SCAN+rVV10", "starting_structure": "a calculated one from the Materials Project"}, "values": {"band_gap_eV": 2.7, "gap_type": "direct", "valence_top_at": "zone-boundary point k = (0.5, 0.5, 0.5)", "conduction_bottom_at": "zone-boundary point k = (0.5, 0.5, 0.5)", "least_direct_gap_eV": 2.7, "band_gap_with_spin_orbit_eV": 2.69, "least_direct_gap_with_spin_orbit_eV": 2.69}, "ground_state": {"method": "r²SCAN+rVV10", "program": "dft", "energy_above_hull_meV_per_atom": 0, "band_gap_eV": 2.12, "band_gap_with_spin_orbit_eV": 2.11, "magnetic_order": "none"}, "notes_on_the_results": {"notes": ["The remaining notes are on the crystal's structure and ground state.", "Learned potentials relaxed some other structures of this formula and put them higher, and DFT didn't calculate them, so one may still be lower."]}, "run_times": {"this_property": ["HSE06 single point with band energies, 2 runs (20 atoms): 22 s (12 k-points, bands at 1 k-point) and 34 s (18 k-points, bands at 6 k-points) on 16 vCPUs (AMD EPYC).", "HSE06+SOC single point with band energies (20 atoms, 12 k-points, bands at 1 k-point): 1.8 min on 32 vCPUs (AMD EPYC).", "Together these used 71 vCPU-minutes."]}}